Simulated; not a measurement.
{"step": "H2* + I* → HI* + H*", "face": "Al₃Sc(111)", "about": "Part of a network of reactions for the thermal atomic layer deposition of Al3Sc on itself. The slab was cut from the crystal at rev-vdW-DF2's lattice (a = 4.094 Å), and is 7.3 Å thick, with its lowest 50% of atoms held and Al and Sc outermost. In rev-vdW-DF2 it had the lowest surface energy of 9 endings of 5 low-index faces that aren't polar, each in its smallest cell, at chemical potentials midway between those of the film's equilibria with its two neighbouring solids. In rev-vdW-DF2's tests of this slab with Cl, CO and an adatom, a finer k-mesh than the energies' moved an energy of adsorption by up to 0.03 eV (2.3%), a wider cell (where the site was the same) by 0.04 eV (2.8%), and more held layers by 0.11 eV (7.6%), where the percentages are of those energies' mean size.", "method": "Plane-wave PAW DFT in our DFT code. rev-vdW-DF2 made the structures and vibrations, from starts that learned potentials proposed, and r²SCAN+rVV10, optB88-vdW and RPBE are single points on those structures. optB88-vdW is close kin to rev-vdW-DF2, so their agreement shows little, and RPBE has no dispersion, so it binds large fragments too weakly. A star marks what is adsorbed. Each fragment is alone in its cell on a clean face, where a film that grows is crowded and rough. Energies are electronic, with no zero-point energy unless they say so. The slab is Al48Sc16, with its lowest 32 atoms held, in a cell of 1.16 nm² by 25 Å, with a dipole correction. Its k-mesh is 2×2 shifted for structures and 3×3 shifted for energies, which are extrapolated from a Gaussian smearing of 0.2 eV. Each energy had a search for lower electronic states. rev-vdW-DF2's also tested for a magnet, and the other methods have spin only where it found one. Wavenumbers are with the slab held still, so by the reduced mass the stretch of a bond to one of its atoms is too low, by up to about half where that atom is much the lighter. Reactants and products are each at their lowest found, and apart, from runs that aren't among those timed here. For a metal complex that any cycle doses, a whole silane, H2, O2, O3 and N2O, that is only among the forms in which it lands from the gas. Atoms count as bonded within 1.22 times the sum of their covalent radii plus 0.1 Å, and hollows of different stacking aren't told apart.", "search": "The learned potential PET-MAD began 36 scans and 80 guesses with the bonds half made, and refined the lowest, which it also tried at 24 other places. Another learned potential climbed from 32 copies of the lowest tops. DFT tried 2 of the lowest paths, and a lower one may exist. Moves between sites and conformers are taken to be faster than the step. One calculator jumped between all these structures, which is the likely cause of any warning on its trajectory's energy.", "known_errors": ["Against 15 barriers of small molecules on Ru, Rh, Ir and NiAl, derived from measurements (three are those of functionals that match molecular beams, one of them RPBE), the mean absolute error was 0.41 eV (46% of the mean size) in rev-vdW-DF2, 0.50 (55%) in r²SCAN+rVV10, 0.35 (39%) in optB88-vdW and 0.16 (18%) in RPBE. On average rev-vdW-DF2 put the 7 from the gas 0.56 eV (77%) too low, the 5 splittings on the surface 0.29 eV (31%) too low and the 3 recombinations 0.28 eV (22%) too high. In rev-vdW-DF2, 29 differences between them of over 0.2 eV (0.87 on average) were 58% off, and 86% had the right sign. So rev-vdW-DF2 missed our pass mark (0.2 eV and 25%, with differences under 50% off and 85% right in sign). RPBE met it. Trends between faces are barely tested. No measured case had a halogen, a precursor or a large ligand, or was on Mo or a silicide.", "A random 162 steps were searched again on PET-MAD alone, about three times as hard and from another seed. In rev-vdW-DF2 its top was over 0.1 eV lower (about 14% of a typical barrier) in 24, and that much higher in 11. Only 10 of the lower ones were converged saddles that lead to the products, and those were at most 0.5 eV lower.", "As a test of the program alone, VASP made r²SCAN+rVV10 single points on the same structures for 1099 steps of smaller fragments without spin. Its barriers differed from our DFT code's by a mean 0.004 eV (0.6% of their mean size), and by at most 0.03."], "outcome": "The top is a saddle that was converged on DFT's forces, with a negative curvature along its mode. DFT relaxations from its two sides gave the structures before and after it. Those could stop at 0.05 eV/Å, so either may be a shelf and no true minimum.", "top_above_the_reactants_eV": {"r²SCAN+rVV10": 1.62, "optB88-vdW": 1.6, "RPBE": 1.54}, "reaction_energy_eV": {"rev-vdW-DF2": 1.25, "r²SCAN+rVV10": 1.27, "optB88-vdW": 1.25, "RPBE": 1.16, "range": "0.11 eV, 9% of their mean size (0.02 eV without RPBE)", "signs": "agree"}, "rates": {"about": "By transition-state theory, at kT/h over the highest in free energy of the top and the two sides, with no tunnelling, diffusion or count of equivalent paths. Where two fragments meet, a constant is per site, and is to be multiplied by both coverages. The adsorbate's atoms vibrate harmonically on a rigid slab, with imaginary modes and those under 50 cm⁻¹ raised to that, which understates the entropy of what is loosely bound.", "°C": [200, 300, 400], "forward": {"rev-vdW-DF2_zero_point_change_to_the_top_eV": -0.13, "rev-vdW-DF2_prefactor_over_the_top_at_300_°C_per_s": "2.5e+12", "log10_rate_constant_per_s": {"rev-vdW-DF2": [-3.0, -0.3, 1.6], "r²SCAN+rVV10": [-3.4, -0.7, 1.3], "optB88-vdW": [-3.3, -0.6, 1.4], "RPBE": [-2.6, 0.0, 1.9], "range": [0.8, 0.7, 0.6], "range_without_RPBE": [0.4, 0.4, 0.3]}}, "backward": {"rev-vdW-DF2_zero_point_change_to_the_top_eV": -0.07, "rev-vdW-DF2_prefactor_over_the_top_at_300_°C_per_s": "4.1e+12", "log10_rate_constant_per_s": {"rev-vdW-DF2": [9.8, 10.4, 10.7], "r²SCAN+rVV10": [9.7, 10.2, 10.6], "optB88-vdW": [9.6, 10.1, 10.5], "RPBE": [9.4, 10.0, 10.4], "range": [0.4, 0.4, 0.3], "range_without_RPBE": [0.2, 0.3, 0.2]}}}, "in_rev-vdW-DF2": {"apart": {"H2*": "H to 1 Sc (×2)", "I*": "I to 2 Al and 1 Sc", "H*": "H to 2 Al and 1 Sc", "HI*": "I to 1 Sc"}, "along_the_path": {"before": {"eV_against_the_top_on_the_structures_mesh": -1.62, "parting_H1–H2_Å": 0.79, "forming_H1–I3_Å": 4.18, "bonded": "H to 1 Sc (×2); I to 2 Al and 1 Sc"}, "top": {"eV_against_the_top_on_the_structures_mesh": 0.0, "parting_H1–H2_Å": 1.43, "forming_H1–I3_Å": 1.75, "bonded": "H to 1 Al and 1 Sc; I to 1 Sc"}, "after": {"eV_against_the_top_on_the_structures_mesh": -0.35, "parting_H1–H2_Å": 4.63, "forming_H1–I3_Å": 1.67, "bonded": "H to 2 Al and 1 Sc; I to 1 Sc"}}, "at_the_top": {"bonds_to_the_slab_Å": {"H2–Al(s)": [1.85], "H2–Sc(s)": [2.15], "I3–Sc(s)": [3.24]}, "own_bonds_Å": {"H1–I3": 1.75}, "bader_charge_e": -0.8, "bader_charges_e": {"H1": 0.03, "H2": -0.67, "I3": -0.16}, "work_function_eV": {"clean": 4.43, "with_it": 4.26}, "d_band_centre_of_the_bonded_atoms_when_clean_eV": 1.95, "largest_move_of_a_slab_atom_Å": 0.3, "wavenumbers_cm-1": "490i 24 36 73 313 524 702 999 1350", "structure_Å": "H1 0.00 0.00 2.08; H2 -0.51 -0.86 1.05; I3 0.87 1.35 2.77; Sc(s) -1.82 -2.09 -0.12; Al(s) -0.57 0.45 -0.26; Sc(s) 1.01 2.82 -0.11"}}, "run_times": ["a search for a fragment's poses with the learned potential PET-MAD (66 atoms): 168 s on 16 vCPUs (AMD EPYC).", "a search for a step's saddles with the learned potential PET-MAD (67 atoms): 2,951 s on 16 vCPUs (AMD EPYC).", "rev-vdW-DF2 search for a saddle and its ends in our DFT code, with the learned potential PET-MAD choosing the steps, 2 runs (67 atoms): 484 to 811 s each on 16 vCPUs (AMD EPYC).", "rev-vdW-DF2 relaxation of a slab in our DFT code (64 atoms): 17 s on 16 vCPUs (AMD EPYC).", "rev-vdW-DF2 single point on a slab in our DFT code, with a search for lower electronic states, 3 runs (64 to 67 atoms): 14 to 319 s each on 16 vCPUs (AMD EPYC, Intel Xeon).", "r²SCAN+rVV10 single point on a slab in our DFT code, with a search for lower electronic states, 2 runs (64 to 67 atoms): 59 to 80 s each on 16 vCPUs (AMD EPYC).", "optB88-vdW single point on a slab in our DFT code, with a search for lower electronic states, 2 runs (64 to 67 atoms): 23 to 41 s each on 16 vCPUs (AMD EPYC).", "RPBE single point on a slab in our DFT code, with a search for lower electronic states, 2 runs (64 to 67 atoms): 12 to 30 s each on 16 vCPUs (AMD EPYC).", "searches for saddles and their ends with a learned potential, and not DFT (67 atoms): 12 s on one shared H100.", "rev-vdW-DF2 force constants of an adsorbate by finite differences in our DFT code (67 atoms): 186 s on 16 vCPUs (AMD EPYC)."]}